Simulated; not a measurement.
{"formula": "CaBi2O6", "space_group": "P4_2/mnm", "property": "Seebeck coefficient against doping and temperature", "of": {"carriers": "electrons"}, "method": {"name": "Boltzmann equation at a constant relaxation time, on r²SCAN's bands with spin–orbit coupling", "program": "The DFT code and BoltzTraP2 26.3.1", "known_error": "In our tests on six undoped semimetals at 300 K, it had the wrong sign in four, and missed the measured coefficients by 9 to 177 μV/K. In later tests with the DFT code on ScAs and WSi₂, whose bands overlap by over 1 eV, it had the right signs, and missed their small coefficients by up to 7 μV/K. In our tests on 18 doped crystals with gaps under 1 eV in r²SCAN, it missed 76 measured coefficients by 24 μV/K in the median, and nine in ten by under 100. Our checks add no k-points between the lines that a note describes, so a value can occasionally be off by several times what they show, above all where many bands cross near an edge, as in a supercell."}, "notes": ["The undoped values hang on the gap, and the coefficient above all on the assumption that electrons and holes have the same relaxation time.", "Each mass is that of one parabolic band with as many electrons and the same conductivity or Seebeck coefficient. Those are of the electrons alone, and count the undoped crystal's own among them.", "The values without an axis are for grains of all orientations side by side.", "While one sign of carrier conducts, the coefficient depends on how the relaxation time changes with energy, and not on its length. The second set of values has scattering in proportion to the density of states, which in doped crystals missed measurements by more, nearly always falling short, and sometimes had the wrong sign.", "Doping only moves the Fermi level in the static crystal's bands, which is crude at 10²¹ per cm³. Phonon drag and polarons are left out, and whether the crystal can be so doped or so heated isn't calculated.", "The remaining notes are on the crystal's structure and ground state.", "The ground state's two gaps alone don't show whether spin–orbit coupling has inverted the bands."], "caution": "Some of these results are doubtful; see the notes after them.", "structure": {"cell": {"a": 5.013, "c": 10.111}, "sites": [["Ca", "2a", 0, 0, 0], ["Bi", "4e", 0, 0, 0.3328], ["O", "4f", 0.3178, 0.3178, 0], ["O", "8j", 0.2979, 0.2979, 0.3214]], "relaxed_in": "r²SCAN", "starting_structure": "a guess, made by putting other elements into another crystal's structure, and relaxing or resizing it with learned potentials"}, "values": {"net_doping_per_cm3": [1e+18, 1e+19, 1e+20, 1e+21], "seebeck_coefficient_microvolt_per_K": {"300 K": [-216, -142, -41, null], "600 K": [-138, -146, -81, null], "900 K": [-122, -126, -109, null]}, "seebeck_coefficient_with_scattering_by_density_of_states_microvolt_per_K": {"300 K": [-212, -100, -17, null], "600 K": [-146, -126, -39, null], "900 K": [-118, -112, -61, null]}, "seebeck_coefficient_by_axis_microvolt_per_K": {"a": {"300 K": [-214, -142, -42, null], "600 K": [-135, -145, -81, null], "900 K": [-120, -124, -110, null]}, "c": {"300 K": [-219, -142, -41, null], "600 K": [-143, -149, -80, null], "900 K": [-127, -130, -109, null]}}, "conductivity_over_relaxation_time_1e18_per_ohm_m_s": {"300 K": [0.22, 0.98, 7.8, null], "600 K": [1.3, 1.7, 7.6, null], "900 K": [3.3, 3.6, 7.7, null]}, "conductivity_over_relaxation_time_by_axis_1e18_per_ohm_m_s": {"a": {"300 K": [0.21, 0.96, 7.6, null], "600 K": [1.3, 1.7, 7.5, null], "900 K": [3.2, 3.5, 7.6, null]}, "c": {"300 K": [0.22, 1.0, 8.2, null], "600 K": [1.4, 1.8, 8.0, null], "900 K": [3.4, 3.7, 8.1, null]}}, "undoped_seebeck_coefficient_microvolt_per_K": {"300 K": -201, "600 K": -136, "900 K": -122}, "undoped_seebeck_coefficient_with_scattering_by_density_of_states_microvolt_per_K": {"300 K": -236, "600 K": -148, "900 K": -119}, "undoped_seebeck_coefficient_by_axis_microvolt_per_K": {"a": {"300 K": -198, "600 K": -133, "900 K": -119}, "c": {"300 K": -206, "600 K": -141, "900 K": -127}}, "undoped_conductivity_over_relaxation_time_1e18_per_ohm_m_s": {"300 K": 0.17, "600 K": 1.3, "900 K": 3.3}, "undoped_conductivity_over_relaxation_time_by_axis_1e18_per_ohm_m_s": {"a": {"300 K": 0.16, "600 K": 1.3, "900 K": 3.2}, "c": {"300 K": 0.17, "600 K": 1.4, "900 K": 3.4}}, "undoped_carriers_of_each_sign_per_cm3": {"300 K": 1.5e+18, "600 K": 1.3e+19, "900 K": 3.7e+19}, "fermi_level_above_the_conduction_band_bottom_eV": {"300 K": [-0.01, 0.05, 0.25, null], "600 K": [0.04, 0.06, 0.24, null], "900 K": [0.09, 0.1, 0.23, null]}, "conductivity_mass_in_electron_masses": {"300 K": [0.28, 0.29, 0.36, null], "600 K": [0.32, 0.32, 0.37, null], "900 K": [0.35, 0.36, 0.39, null]}, "seebeck_mass_in_electron_masses": {"300 K": [0.26, 0.27, 0.3, null], "600 K": [0.28, 0.28, 0.31, null], "900 K": [0.3, 0.3, 0.31, null]}, "highest_power_factor_over_relaxation_time_1e10_W_per_m_K2_s": {"300 K": 2.0, "600 K": 5.3, "900 K": 9.4}, "doping_at_that_power_factor_per_cm3": {"300 K": 1e+19, "600 K": 5e+19, "900 K": 1e+20}, "seebeck_coefficient_at_that_power_factor_microvolt_per_K": {"300 K": -128, "600 K": -108, "900 K": -99}, "with_a_coefficient_of_at_least_100_microvolt_per_K": {"highest_power_factor_over_relaxation_time_1e10_W_per_m_K2_s": {"900 K": 9.4}, "doping_at_that_power_factor_per_cm3": {"900 K": 1e+20}, "seebeck_coefficient_at_that_power_factor_microvolt_per_K": {"900 K": -101}}, "gap_of_these_bands_eV": 0.12}, "ground_state": {"method": "r²SCAN", "program": "dft", "energy_above_hull_meV_per_atom": 55, "magnetic_order": "none"}, "notes_on_the_results": {"notes": ["The undoped crystal's own electrons and holes change the coefficient by 10 μV/K or more up to 10¹⁸ per cm³ at 300 K, up to 10¹⁹ at 600 K and up to 10¹⁹ at 900 K, and the second set's often at heavier doping and lower temperature too. Those values hang on the gap, and on giving electrons and holes the same relaxation time. r²SCAN usually makes a gap too narrow. HSE06 gives these bands a gap of 0.99 eV.", "The bands have a gap of 0.12 eV, against a gap of 0.09 eV without spin–orbit coupling. A narrow gap or an overlap can change much with the method, and these results with it.", "Within 0.3 eV of their bottom, the conduction bands have minima at Γ (one valley).", "The sums count the calculated bands' states within 1.2 eV of the band edges, with BoltzTraP2's limit on the Fermi function's argument (fd._FD_XMAX) set to 60. For the second set, our script finds the mean squared velocity at each energy in bins of 0.005 meV, on up to eight randomly shifted k-meshes.", "BoltzTraP2 interpolated the bands from 270 k-points that symmetry leaves distinct, and misses further points near the edges by about 2 meV. The crystal's lattice planes lie up to 10.1 Å apart, so each k-point near a band edge was put on a line of 16 across the zone, at right angles to those planes. As a check, the sums were repeated with lines of half as many, and with a Fourier series that is smoother from one line to the next, and on a coarser mesh of the interpolated bands, each time with other random shifts. That changes the given tables of Seebeck coefficients and conductivities by 2% or less, with a coefficient's size taken as at least 86 μV/K and at most 500.", "A null Seebeck coefficient at one doping is where the Fermi level would lie over 0.5 eV beyond the gap, which wasn't calculated.", "The highest power factor is sought among the dopings of 10¹⁷ to 10²¹ per cm³ that give the coefficient the carriers' own sign, and leave the Fermi level within 0.5 eV of the gap. At 900 K its coefficient is under 100 μV/K in size, so the carriers' own conduction of heat would leave a poor thermoelectric.", "The remaining notes are on the crystal's structure and ground state.", "Another structure of this formula, one built by analogy with a form of SrBi₂O₆, in space group P-31m, lies 27 meV per atom below the crystal.", "In r²SCAN, a gap as narrow as this crystal's is often half the real one, or less."]}, "run_times": {"this_property": ["r²SCAN+SOC single point with band energies, 3 runs (18 atoms, 192 k-points): from 20 s (bands at 17 k-points) to 38 s (bands at 43 k-points) on 16 vCPUs, summing to 84 s.", "r²SCAN+SOC single point with band energies (18 atoms, 192 k-points, bands at 210 k-points): 18 min on 16 vCPUs (Intel Xeon).", "BoltzTraP2, band interpolation and Boltzmann transport, 4 runs (18 atoms, 16 bands): from 16 s (146 irreducible k-points) to 58 s (270 irreducible k-points) on 4 vCPUs (AMD EPYC), summing to 1.9 min.", "BoltzTraP2, band interpolation and search for valleys (18 atoms, 16 bands, 66 irreducible k-points): 2 s on 4 vCPUs (AMD EPYC).", "Together these used 5.3 vCPU-hours."]}}